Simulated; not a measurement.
{"formula": "KC2O4N5·2H2O", "space_group": "P1", "property": "orbital make-up of the electronic states", "method": {"name": "r²SCAN+rVV10, with Löwdin's projections of the states", "program": "our DFT code", "known_error": "In our tests on 61 crystals, our DFT code and VASP agreed within 0.05 eV on a centre and 1 point on a share nine times in ten, but another choice of orbitals often changes a share by 10 to 60% of itself, and typically moves a centre by 0.1 eV, or by 0.3 for an early metal's d and 0.7 for a metal's p."}, "notes": ["Our DFT code projects the states on free atoms' orbitals, made orthogonal by Löwdin's method, and our own script averages over energy, so counts and shares are approximate.", "A shell's centre is the mean energy of the middle 80% of its filled states, over all its element's atoms, and its marks are the means around their 10% and 90% points. Its count includes its share of the bonds, so a formally empty shell has one too.", "Energies are from the valence-band top, and states are counted down to −12 eV, or −17 for K 3p. A shell may have gaps between its marks, so its centre is a mean and needn't be a level. Weight in a distant band can pull a mark far out, and the centre too.", "The shares of the highest filled and the lowest empty state are means over any states that are degenerate with them. Those within 0.3 eV can differ, since a flatter band nearby can outweigh that state.", "The rest of the states lies in shells that aren't named, such as most elements' outer s, or in no orbital, as between the atoms. Most metals' empty p shells aren't projected on, so their neighbours' counts and shares take in part of that weight.", "The remaining notes are on the crystal's structure and ground state.", "The gap in r²SCAN+rVV10 is typically 20 to 30% too narrow, by our tests."], "caution": "Some of these results are doubtful; see the notes after them.", "structure": {"cell": {"a": 4.475, "b": 6.217, "c": 7.6, "alpha": 94.8, "beta": 91.28, "gamma": 109.81}, "sites": [["K", "1a", 0.0115, 0.001, -0.0052], ["C", "1a", 0.2289, 0.4633, 0.5825], ["C", "1a", 0.3474, 0.2075, 0.4546], ["O", "1a", 0.0223, 0.7379, 0.6755], ["O", "1a", 0.3469, 0.6608, 0.8569], ["O", "1a", 0.4399, 0.9403, 0.2613], ["O", "1a", 0.6482, 0.2554, 0.9384], ["O", "1a", 0.6278, 0.981, 0.5328], ["O", "1a", 0.7825, 0.6288, 0.1847], ["N", "1a", 0.1016, 0.4383, 0.4171], ["N", "1a", 0.1804, 0.2698, 0.3326], ["N", "1a", 0.1977, 0.6321, 0.7145], ["N", "1a", 0.3865, 0.323, 0.6139], ["N", "1a", 0.4805, 0.0309, 0.4144], ["H", "1a", 0.5791, 0.2913, 0.8253], ["H", "1a", 0.6236, 0.6829, 0.2381], ["H", "1a", 0.6792, 0.3919, 0.021], ["H", "1a", 0.8896, 0.5809, 0.2802]], "relaxed_in": "r²SCAN+rVV10", "starting_structure": "a calculated one from the Materials Cloud three-dimensional crystals database, as copied in the data set Massive Atomic Diversity"}, "values": {"filled_shells": {"K 3p": {"electrons_per_atom": 6.0, "centre_eV": -10.08, "lower_mark_eV": -10.1, "upper_mark_eV": -10.0}, "C 2p": {"electrons_per_atom": 2.1, "centre_eV": -4.8, "lower_mark_eV": -10.8, "upper_mark_eV": -0.2}, "O 2p": {"electrons_per_atom": 4.6, "centre_eV": -2.62, "lower_mark_eV": -7.3, "upper_mark_eV": -0.2}, "N 2p": {"electrons_per_atom": 2.9, "centre_eV": -4.47, "lower_mark_eV": -8.6, "upper_mark_eV": -0.4}, "H 1s": {"electrons_per_atom": 0.4, "centre_eV": -5.66, "lower_mark_eV": -6.8, "upper_mark_eV": -2.8}}, "shares_within_0.3_eV_of_the_valence_band_top_percent": {"O 2p": 63, "N 2p": 19, "C 2p": 12, "the rest": 5}, "shares_within_0.3_eV_of_the_conduction_band_bottom_percent": {"O 2p": 51, "N 2p": 42, "C 2p": 4, "the rest": 3}, "shares_of_the_highest_filled_state_percent": {"C 2p": 40, "O 2p": 34, "N 2p": 24, "the rest": 1}, "shares_of_the_lowest_empty_state_percent": {"O 2p": 51, "N 2p": 42, "C 2p": 4, "the rest": 3}}, "ground_state": {"method": "r²SCAN+rVV10", "program": "our DFT code", "energy_above_hull_meV_per_atom": 482, "magnetic_order": "none"}, "notes_on_the_results": {"notes": ["What a shell has below the lowest energy that is counted, as in the 2s bands of N, O and F, is left out, so its count can be short. That limit may run through a band here, so the marks and centres of C 2p may depend on it.", "The highest energy at which K 3p holds most of the states is −10.01 eV, and the next band begins 1.20 eV above that."]}, "run_times": {"this_property": ["Our DFT code, r²SCAN+rVV10 single point with density of states (18 atoms, 120 k-points, 1,040-point k-mesh for the density of states): 96 s on 16 vCPUs (Intel Xeon)."]}}